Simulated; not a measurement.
{"formula": "Er4YAl15", "space_group": "R-3m", "property": "relaxed structure and formation energy", "method": {"name": "r²SCAN", "program": "our DFT code", "known_error": "On compounds of trivalent lanthanides with 4f in the core in our tests, it missed measured volumes by 1.5% and five formation enthalpies by 0.1 eV per atom on average. Its competing phases and elements may have used one too. Put on one zero, their energies agreed within 0.13 meV per atom in nine of ten, but about one magnetic run in fifty ended in another state."}, "notes": ["A learned potential took the relaxation's first steps, and DFT finished it. No distortion of lower symmetry was looked for, except any that an order of spins or orbitals brings, so the crystal may be unstable against one.", "The hull is built from a list of measured and predicted phases of these elements, in the same method. Most of those were relaxed by a learned potential and then loosely by DFT, which in a few left the potential's cell as it was.", "The states at the Fermi level are averaged over about 0.1 eV.", "A label such as Er1 counts that element's sites, in the structure's order.", "Our list of phases has no other structure of this formula, so none was compared.", "Er is calculated as trivalent, with its 4f electrons held in the core, so their moment and levels are left out. Its PAW file is pslibrary's, regenerated with an added f projector that was set by agreement with VASP.", "Holding 4f in the core leaves false steps in formation energy from one lanthanide to the next. The energy above the hull mostly cancels these steps. A frozen 4f shell overstates the lanthanides' contraction. In our r²SCAN tests against measured cells, insulators' volumes were typically 2% too large with Pr or Nd and 1 to 2% too small with Dy to Tm, against 0.5% too large with Y, La or Lu."], "values": {"formation_energy_eV_per_atom": -0.461, "energy_above_hull_meV_per_atom": 3, "band_gap_eV": 0.0, "states_at_fermi_level_per_eV_per_atom": 0.28, "unenhanced_sommerfeld_coefficient_mJ_per_K2_per_mol_of_atoms": 0.65, "density_g_per_cm3": 5.13, "volume_Å3_per_atom": 18.81, "magnetic_order_without_4f_moments": "none", "dimensions_of_bonding": 3, "is_polar": false, "nearest_neighbours_Å": {"Al–Al": 2.71, "Er–Al": 2.95, "Y–Al": 3.02}, "neighbours": {"Er1": "12 Al (3 at 2.99, 3 at 3.00 and 6 at 3.03 Å) [cuboctahedron]", "Er2": "12 Al (3 at 2.95, 3 at 2.97 and 6 at 3.03 Å) [anticuboctahedron]", "Y": "12 Al (6 at 3.02 and 6 at 3.05 Å) [cuboctahedron]", "Al1": "8 Al (4 at 2.89 and 4 at 3.02 Å), 2 Er at 2.95 Å and 2 Y at 3.02 Å [cuboctahedron]", "Al2": "6 Al (2 at 2.71, 2 at 2.89 and 2 at 2.90 Å), 3 Er (1 at 3.00 and 2 at 3.03 Å) and 1 Y at 3.05 Å", "Al3": "8 Al at 2.90 to 3.07 Å and 4 Er (1 at 2.97, 1 at 2.99 and 2 at 3.03 Å) [cuboctahedron]"}, "lowest_mixture_of_other_formulas": [{"formula": "ErAl3", "space_group": "R-3m", "share_of_atoms": 0.8, "formation_energy_eV_per_atom": -0.462, "structure_is_from": "the Materials Project"}, {"formula": "YAl3", "space_group": "P6_3/mmc", "share_of_atoms": 0.2, "formation_energy_eV_per_atom": -0.468, "structure_is_from": "the Materials Project"}], "energy_above_that_mixture_meV_per_atom": 3}, "structure": {"cell": {"a": 6.048, "c": 35.625}, "sites": [["Er", "6c", 0, 0, 0.1311], ["Er", "6c", 0, 0, 0.4001], ["Y", "3a", 0, 0, 0], ["Al", "9e", 0.5, 0, 0], ["Al", "18h", 0.1492, 0.8508, 0.7332], ["Al", "18h", 0.1639, 0.8361, 0.1998]], "relaxed_in": "r²SCAN", "before_relaxation": {"source": "a calculated one from the Materials Project", "space_group": "R-3m", "cell": {"a": 6.075, "c": 35.96}, "sites": [["Er", "6c", 0, 0, 0.1312], ["Er", "6c", 0, 0, 0.4001], ["Y", "3a", 0, 0, 0], ["Al", "9e", 0.5, 0, 0], ["Al", "18h", 0.1498, 0.8502, 0.7332], ["Al", "18h", 0.1651, 0.8349, 0.1996]]}}, "notes_on_the_results": {"notes": ["The formation energy is relative to hcp Er (taken without spin, though weak 5d moments would lower it by about 20 meV per atom), hcp Y (ferromagnetic in r²SCAN, unlike the real metal; the moments lower it by about 40 meV per atom) and fcc Al.", "The relaxed crystal is itself among the listed phases, one from the Materials Project, and the Materials Project or the COD lists a sample in its space group.", "No moments survive from a start with parallel spins."]}, "run_times": {"relaxation_and_ground_state": ["The learned potential PET-OMat, first guess at the structure, which DFT may not use (20 atoms): 7 s on 4 vCPUs (Intel Xeon).", "Our DFT code, r²SCAN single point, 2 runs (20 atoms): 15 s (100 k-points, light settings) and 19 s (32 k-points, spin-polarised) on 4 vCPUs (AMD EPYC).", "Our DFT code, r²SCAN single point, 2 runs (20 atoms): 7 s (100 k-points, spin-polarised, light settings) and 10 s (256 k-points) on 16 vCPUs (AMD EPYC).", "Our DFT code, r²SCAN relaxation (20 atoms, 108 k-points, 4 steps): 9 s on 16 vCPUs (AMD EPYC).", "Our DFT code, r²SCAN single point with band energies (20 atoms, 196 k-points, bands at 94 k-points): 16 s on 16 vCPUs (AMD EPYC).", "Together these used 14 vCPU-minutes."]}}